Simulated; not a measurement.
{"formula": "BiI3", "space_group": "P-31m", "property": "point defect", "of": {"defect": "F on I's site"}, "method": {"name": "r²SCAN+rVV10 supercell at one k-point, searched from several starting structures in PBEsol, corrected for its size, and set against HSE06's band edges", "program": "VASP 6.6.1, with our DFT code for the band edges and the permittivity, and pydefect 0.10.1 for the correction"}, "notes": ["Charges from +2 to −2 were calculated, in a supercell of 48 atoms whose images lie 13.0 Å apart. There, at one mean-value k-point, away from Γ, VASP relaxed 17 defect structures with PBEsol, and then, with r²SCAN+rVV10, the best at each charge that the defect held. A relaxation stops, often at its first step in the second functional, once it is predicted to gain under 4 meV more in the first or 8 meV in the second, and that gain is counted. One that runs out of steps may have up to 50 meV left. The size correction (after Kumagai and Oba) uses a static permittivity of 6.0 to 17.3 by axis.", "An electron that might trap itself beside it wasn't sought. Only the nearest neighbours are listed, so longer bonds may be left out. In such a compound of Bi, HSE06's gap may be too wide as well as too narrow, and the levels' depths err with it. The edges' error also passes into the formation energies of charged states, and of those with a shallow or localised carrier.", "The remaining notes are on the crystal's structure and ground state.", "Without spin–orbit coupling, the gap in r²SCAN+rVV10 of a compound of Pb, Bi or Po can be far wider than the real one, as it is in PbTe and Bi₂Te₃.", "With spin–orbit coupling a gap in r²SCAN+rVV10 is usually too narrow, so it needn't be nearer the real one than the gap without."], "caution": "Some of these results are doubtful; see the notes after them.", "structure": {"cell": {"a": 7.532, "c": 7.001}, "sites": [["Bi", "2c", "1/3", "2/3", 0], ["I", "6k", 0.3336, 0, 0.2572]], "relaxed_in": "r²SCAN+rVV10", "starting_structure": "a calculated one from the Materials Project"}, "values": {"host_band_gap_eV": 2.88, "stable_charges": [0], "further_charges_may_be_stable": true, "transition_levels": [], "formation_energy_with_fermi_level_at_valence_band_top_eV": {"0": 0.59}, "formation_energy_with_fermi_level_in_mid_gap_eV": 0.59, "growth_for_these_energies": {"chemical_potentials_from_elements_at_0_K_eV": {"F": -3.56, "I": -0.68}, "in_equilibrium_with": ["elemental Bi", "solid BiF₃ from the Materials Project"]}}, "ground_state": {"method": "r²SCAN+rVV10", "program": "our DFT code", "energy_above_hull_meV_per_atom": 0, "magnetic_order": "none"}, "notes_on_the_results": {"notes": ["Aligned by the mean electrostatic potential, HSE06's valence-band top lies 0.23 eV below r²SCAN+rVV10's, and its conduction-band bottom 0.10 eV above r²SCAN+rVV10's, whose gap is 2.55 eV with the supercell's settings. These values leave out spin–orbit coupling, which narrows the ground state's gap by 1.29 eV. Unless it is said below, a deep level stays put while those edges move, so its depth changes by that edge's shift.", "At a charge of 0, it has 2 Bi at 2.31 Å, where I had 2 Bi at 3.09 Å, and lies 1.2 Å off the site. At a charge of −2, it has 1 Bi at 2.12 Å, where I had 2 Bi at 3.09 Å (of which 1 Bi is now 3.95 Å away), and lies 1.2 Å off the site, and one Bi atom has moved 1.0 Å towards the defect's site. At a charge of +1 the defect has the localised hole. It is shared by two I, which close from 4.22 to 3.40 Å and hold 44% of its orbital each.", "At a charge of +2 it or the atoms near it can rearrange, but the best such structure that was found misses being stable by 0.78 eV where it comes nearest: it has 1 I at 2.03 Å, where I had 2 Bi at 3.09 Å (of which 2 Bi are now 4.49 to 4.96 Å away), and lies 2.9 Å off the site, and one I atom has moved 0.8 Å towards the defect's site, and two I have formed a bond of 3.02 Å.", "By these energies the crystal can't form from I₂ at 1000 K and 1 bar (−1.06 eV for I), so the growth that needs the least of that gas is taken, whether or not it is the best.", "The following capture's numbers are only for information, and aren't settled, since the energy of one of its two charges isn't. At a charge of −2 the defect can capture a hole from the valence-band top, which frees 2.08 eV. The atoms then rearrange, by 20.2 amu^½ Å in mass-weighted distance, and give 0.71 eV to phonons, so the emission peaks at 1.37 eV. Of that relaxation, 0.16 eV is the correction for the cell's size, mostly for the ions' polarisation beyond it. The motion and its forces are only those within the cell. An atom moves by 1.5 Å or more, so that distance is too long if a like site lies nearer. By the forces that set off that motion, the phonons' mean energy is 13 meV, and so the Huang–Rhys factor is 55. That makes the band 0.23 eV wide at half its height in the cold, and 0.46 eV at 300 K. The two states' parabolas cross 0.66 eV up, which is the classical barrier to capture without light. Any error in HSE06's gap passes into these energies. This capture is at the level (−1/−2), 2.08 eV above the valence-band top and 0.80 eV below the conduction-band bottom. That isn't among the levels above, since the state at a charge of −1 misses being stable by 0.38 eV where it comes nearest. In that state, with one unpaired electron and 62% of the atoms' spin on two Bi, it has 2 Bi at 2.28 to 2.33 Å, where I had 2 Bi at 3.09 Å, and lies 1.1 Å off the site.", "At a charge of −2, but for the move of the conduction-band bottom to HSE06's, electrons are bound hardly more deeply than in the perfect crystal, if at all, and may lie on the host. So that charge isn't counted. A hole traps itself beside it by 0.41 eV, and in the perfect crystal by 0.34 eV, so the defect hardly binds it, and the energy and levels at a charge of +1 aren't counted. Whether a charge more negative than 0 is stable isn't known, since that turns on an energy that this method can't give.", "These numbers aren't settled, and are only for information. With the Fermi level at the valence-band top, the formation energy came out at 0.95 eV at a charge of +2, 0.18 eV at +1, 3.44 eV at −1 and 5.52 eV at −2. A localised carrier's energy is from an orbital of the distorted cell without it, and moves with its band edge from r²SCAN to HSE06. Counted from the valence-band top, the runs put the level (+1/0) at 0.41 eV and the level (0/−2) at 2.46 eV."], "on_the_method": {"known_error": "This sort of defect wasn't checked systematically, but donors' levels deeper than 0.1 eV were 0.4 eV from measured ones on average, and anion vacancies' 0.6 eV; formation energies were 0.5 eV off for Schottky and Frenkel pairs, nearly all in halides, and a like calculation of neutral oxygen vacancies was 0.8 eV off."}}, "run_times": {"this_property": ["Our DFT code, r²SCAN single point, 2 runs (8 atoms): 8 s (36 k-points) and 12 s (150 k-points) on 4 vCPUs (AMD EPYC).", "Our DFT code, r²SCAN single point with band energies, 3 runs (8 atoms, 36 k-points): from 8 s (bands at 3 k-points) to 15 s (bands at 38 k-points) on 4 vCPUs (AMD EPYC), summing to 34 s.", "Our DFT code, HSE06 single point (8 atoms, 36 k-points): 43 s on 16 vCPUs (AMD EPYC).", "Our DFT code, r²SCAN single point with band energies (8 atoms, 4×4×4 k-mesh, bands at 4 k-points): 11 s on 4 vCPUs (AMD EPYC).", "Our DFT code, r²SCAN DFPT Γ-point phonons, permittivity and Born charges with their ground state (8 atoms, 4×4×4 k-mesh, further k-points of its own for the field's response): 37 s on 16 vCPUs (AMD EPYC).", "pydefect, finite-size charge corrections, 21 runs: 2 to 3 s each on 4 vCPUs, summing to 52 s.", "Its runs, timed or not, include those on the perfect crystal, and any on an element, but not those behind its hull of competing phases."]}}